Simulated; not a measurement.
{"formula": "Ca2RuAuN", "space_group": "P4/mmm", "property": "relaxed structure and formation energy", "method": {"name": "r²SCAN", "program": "dft", "known_error": "On compounds other than oxides and halides in our tests, it missed measured formation enthalpies by 0.06 eV per atom and volumes by 1.6% on average. Its competing phases and elements may have used any of our builds. Put on one zero, their energies agreed within 0.13 meV per atom in nine of ten, but about one magnetic run in fifty ended in another state."}, "notes": ["A learned potential took the relaxation's first steps, and DFT finished it. No distortion of lower symmetry was looked for, except any that an order of spins or orbitals brings, so the crystal may be unstable against one.", "The values with spin–orbit coupling rest on a further run, with no atom moved. All the others leave it out.", "The hull is built from a list of measured and predicted phases of these elements, in the same method. Most of those were relaxed by a learned potential and then loosely by DFT, which in a few left the potential's cell as it was.", "In our tests the cohesive energies of 22 transition metals missed by 0.4 eV per atom on average, and a compound carries its elements' errors in proportion.", "The states at the Fermi level are averaged over about 0.1 eV.", "The formation energy is relative to fcc Ca, hcp Ru, fcc Au and N₂ molecules.", "Our list of phases has no other structure of this formula, so none was compared."], "values": {"formation_energy_eV_per_atom": -0.693, "energy_above_hull_meV_per_atom": 56, "cohesive_energy_eV_per_atom": 4.43, "band_gap_eV": 0.0, "states_at_fermi_level_per_eV_per_atom": 0.36, "unenhanced_sommerfeld_coefficient_mJ_per_K2_per_mol_of_atoms": 0.85, "density_g_per_cm3": 6.89, "volume_Å3_per_atom": 18.9, "magnetic_order": "none", "formation_energy_with_spin_orbit_eV_per_atom": -0.689, "band_gap_with_spin_orbit_eV": 0.0, "states_at_fermi_level_with_spin_orbit_per_eV_per_atom": 0.39, "dimensions_of_bonding": 3, "is_polar": false, "nearest_neighbours_Å": {"Ru–N": 1.88, "Ca–N": 2.51, "Ca–Au": 3.13}, "neighbours": {"Ca": "2 N at 2.51 Å (180° apart), 4 Ru at 3.13 Å and 4 Au at 3.13 Å", "Ru": "2 N at 1.88 Å (180° apart), 8 Ca at 3.13 Å and 4 Au at 3.55 Å", "Au": "8 Ca at 3.13 Å and 4 Ru at 3.55 Å", "N": "2 Ru at 1.88 Å (180° apart) and 4 Ca at 2.51 Å [NRu₂Ca₄ octahedron]"}, "shortest_distances_of_other_pairs_Å": {"Ca–Ca": 3.55, "Ru–Ru": 3.76, "Au–Au": 3.76}, "lowest_mixture_of_other_formulas": [{"formula": "Ca3RuN3", "space_group": "Cmcm", "share_of_atoms": 0.467, "formation_energy_eV_per_atom": -0.874, "structure_is_from": "Alexandria"}, {"formula": "CaAu", "space_group": "P2_1/m", "share_of_atoms": 0.4, "formation_energy_eV_per_atom": -0.853, "structure_is_by_analogy": true}, {"formula": "Ru", "share_of_atoms": 0.133}], "energy_above_that_mixture_meV_per_atom": 56}, "structure": {"cell": {"a": 5.016, "c": 3.756}, "sites": [["Ca", "2e", 0, 0.5, 0.5], ["Ru", "1a", 0, 0, 0], ["Au", "1c", 0.5, 0.5, 0], ["N", "1b", 0, 0, 0.5]], "relaxed_in": "r²SCAN", "before_relaxation": {"source": "a calculated one from the Alexandria database", "space_group": "P4/mmm", "cell": {"a": 5.074, "c": 3.781}, "sites": [["Ca", "2e", 0, 0.5, 0.5], ["Ru", "1a", 0, 0, 0], ["Au", "1c", 0.5, 0.5, 0], ["N", "1b", 0, 0, 0.5]]}}, "notes_on_the_results": {"notes": ["No lower state came from starting with parallel or opposed spins. The first, coarse run had moments, which died in the relaxation."]}, "run_times": {"relaxation_and_ground_state": ["The learned potential PET-MAD, first guess at the structure, which DFT may not use (5 atoms): 14 s on 4 vCPUs (AMD EPYC).", "r²SCAN single point, 11 runs: from 6 s (5 atoms, 320 k-points, light settings) to 31 s (10 atoms, 160 k-points, spin-polarised, light settings) on 4 vCPUs (AMD EPYC), summing to 2.6 min.", "r²SCAN relaxation, 3 runs (5 atoms, 4 steps): from 15 s (882 k-points) to 22 s (384 k-points, spin-polarised) on 4 vCPUs (AMD EPYC), summing to 57 s.", "r²SCAN single point with band energies (5 atoms, 448 k-points, bands at 228 k-points): 9 s on 4 vCPUs (AMD EPYC).", "r²SCAN single point with density of states (5 atoms, 250 k-points, 2,000-point k-mesh for the density of states): 12 s on 4 vCPUs (AMD EPYC).", "r²SCAN+SOC single point with density of states (5 atoms, 250 k-points, 2,000-point k-mesh for the density of states): 13 s on 16 vCPUs (AMD EPYC).", "Together these used 20 vCPU-minutes."]}}